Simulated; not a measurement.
{"formula": "Hg3Te2IBr", "space_group": "C2/m", "property": "relaxed structure and formation energy", "method": {"name": "r²SCAN+rVV10", "program": "dft"}, "notes": ["The values with spin–orbit coupling rest on a further run, with no atom moved. All the others leave it out.", "The hull is built from a list of measured and predicted phases of these elements, in the same method. Most of those were relaxed by a learned potential and then loosely by DFT, which in a few left the potential's cell as it was.", "A label such as Hg1 counts that element's sites, in the structure's order.", "The gap in r²SCAN+rVV10 is typically 20 to 30% too narrow, by our tests.", "With spin–orbit coupling a gap in r²SCAN+rVV10 is usually too narrow, so it needn't be nearer the real one than the gap without."], "caution": "Some of these results are doubtful; see the notes after them.", "values": {"formation_energy_eV_per_atom": -0.347, "energy_above_hull_meV_per_atom": 3, "cohesive_energy_eV_per_atom": 1.8, "band_gap_eV": 1.48, "gap_is_direct": false, "least_direct_gap_eV": 1.55, "density_g_per_cm3": 7.61, "volume_Å3_per_atom": 33.15, "magnetic_order": "none", "formation_energy_with_spin_orbit_eV_per_atom": -0.344, "band_gap_with_spin_orbit_eV": 1.35, "least_direct_gap_with_spin_orbit_eV": 1.46, "dimensions_of_bonding": 3, "is_polar": false, "nearest_neighbours_Å": {"Hg–Te": 2.7, "Hg–Br": 2.92, "Hg–I": 3.26}, "neighbours": {"Hg1 and Hg2": "2 Te at 2.70 to 2.71 Å (176 to 180° apart), 2 Br at 3.24 Å and 2 I at 3.39 to 3.42 Å", "Hg3": "2 Te at 2.70 Å (162° apart), 2 Br at 2.97 and 3.75 Å, 2 I at 3.37 and 3.94 Å and 4 Hg (2 at 3.88 and 2 at 3.91 Å)", "Hg4": "2 Te at 2.70 Å (169° apart) and 4 I at 3.26 to 3.74 Å", "Hg5": "2 Te at 2.71 Å, 2 Br at 2.92 and 3.49 Å, 2 I at 3.35 and 3.89 Å and 5 Hg at 3.86 to 3.97 Å", "Te1 and Te2": "3 Hg at 2.70 to 2.71 Å", "I1": "5 Hg at 3.26 to 3.39 Å", "I2": "9 Hg at 3.39 to 3.94 Å", "Br1": "3 Hg (2 at 2.92 and 1 at 2.97 Å)", "Br2": "7 Hg (4 at 3.24, 2 at 3.49 and 1 at 3.75 Å)"}, "lowest_mixture_of_other_formulas": [{"formula": "Hg3Te2Br2", "space_group": "I2_13", "share_of_atoms": 0.5, "formation_energy_eV_per_atom": -0.41, "structure_is_from": "the Materials Project"}, {"formula": "Hg3Te2I2", "space_group": "C2/c", "share_of_atoms": 0.5, "formation_energy_eV_per_atom": -0.29, "structure_is_from": "the Materials Project"}], "energy_above_that_mixture_meV_per_atom": 3}, "measured": ["Measured on Hg3Te2BrI (monoclinic): density 7.585 g/cm³ (calculated from lattice parameters, X-ray density).", "Measured on Hg3Te2IBr (C2): volume 33.27 Å³/atom (diffraction)."], "structure": {"cell": {"a": 18.485, "b": 9.467, "c": 10.607, "beta": 90.1}, "sites": [["Hg", "4e", 0.25, 0.25, 0], ["Hg", "4g", 0, 0.2265, 0], ["Hg", "4i", 0.227, 0, 0.2905], ["Hg", "4i", 0.4783, 0, 0.7239], ["Hg", "8j", 0.1247, 0.2097, 0.7082], ["Te", "8j", 0.0203, 0.2156, 0.2524], ["Te", "8j", 0.2305, 0.2813, 0.2513], ["I", "4i", 0.3768, 0, 0.4721], ["I", "4i", 0.3803, 0, 0.0323], ["Br", "4i", 0.1246, 0, 0.5056], ["Br", "4i", 0.1308, 0, 0.9786]], "relaxed_in": "r²SCAN+rVV10", "before_relaxation": {"source": "a calculated one from the Materials Project", "space_group": "C2", "cell": {"a": 19.019, "b": 9.895, "c": 10.808, "beta": 90.02}, "sites": [["Hg", "2a", 0, 0, 0], ["Hg", "2a", 0, 0.4609, 0], ["Hg", "4c", 0.0202, 0.7506, 0.2767], ["Hg", "4c", 0.1242, 0.0415, 0.6979], ["Hg", "4c", 0.1255, 0.4695, 0.7069], ["Hg", "4c", 0.229, 0.2548, 0.2914], ["Hg", "4c", 0.2455, 0.9873, 0.0011], ["Te", "4c", 0.0171, 0.4751, 0.252], ["Te", "4c", 0.0179, 0.0262, 0.2506], ["Te", "4c", 0.2319, 0.9814, 0.2542], ["Te", "4c", 0.2339, 0.527, 0.2475], ["I", "4c", 0.1219, 0.756, 0.9769], ["I", "4c", 0.1234, 0.7516, 0.5253], ["Br", "4c", 0.1251, 0.2528, 0.5092], ["Br", "4c", 0.1284, 0.2603, 0.9776]]}}, "notes_on_the_results": {"notes": ["DFT reaches this structure both by itself and after a learned potential has taken the relaxation's first steps. No distortion of lower symmetry was looked for, except any that an order of spins or orbitals brings, so the crystal may be unstable against one.", "The crystal's relaxation began in space group C2 with 28 atoms in the primitive cell, and ended within 0.03 Å of the higher symmetry of space group C2/m.", "Through its 2 Te, 2 to 4 I and 0 to 2 Br, each Hg shares faces with 4 Hg, edges with 1 to 4 Hg, and corners with 8 to 12 Hg (Hg–I/Br–Hg 105 to 170°).", "The formation energy is relative to solid Hg, trigonal Te, solid I₂ and solid Br₂.", "No other structure of this formula was found to lie lower.", "No moments survive from a start with parallel spins.", "The band gap is indirect, from the zone-boundary point k = (1, 0, 0) to Γ. The least direct gap lies at Γ. Here k is in the reciprocal axes of the conventional cell.", "Its band edges weren't searched for again with spin–orbit coupling, so its gap with that may be too wide."], "on_the_method": {"known_error": "On compounds with a large volume per atom in our tests, it missed measured formation enthalpies by 0.06 eV per atom and volumes by 1.7% on average. Its competing phases and elements may have used any of our builds. Put on one zero, their energies agreed within 0.13 meV per atom in nine of ten, but about one magnetic run in fifty ended in another state."}}, "run_times": {"relaxation_and_ground_state": ["The learned potential PET-MAD, first guess at the structure, which DFT may not use (28 atoms): 14 s on 4 vCPUs (AMD EPYC).", "r²SCAN+rVV10 single point, 2 runs (28 atoms, 18 k-points, spin-polarised): 30 to 40 s each on 16 vCPUs (AMD EPYC).", "r²SCAN+rVV10 single point (28 atoms, 9 k-points): 83 s on 4 vCPUs (Intel Xeon).", "r²SCAN+rVV10 relaxation, 3 runs (28 atoms): from 34 s (9 k-points, 7 steps) to 97 s (18 k-points, 11 steps) on 16 vCPUs (AMD EPYC), summing to 2.8 min.", "r²SCAN+rVV10 single point with band energies, 3 runs (28 atoms, 18 k-points): from 24 s (bands at 11 k-points) to 63 s (bands at 28 k-points) on 16 vCPUs (AMD EPYC), summing to 2.5 min.", "r²SCAN+rVV10+SOC single point with band energies (28 atoms, 9 k-points, bands at 10 k-points): 64 s on 16 vCPUs (AMD EPYC).", "Together these used 2.1 vCPU-hours."]}}